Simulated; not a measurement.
{"formula": "LiAcRuH6", "space_group": "P-6m2", "property": "relaxed structure and formation energy", "method": {"name": "r²SCAN", "program": "dft", "known_error": "On compounds other than oxides and halides in our tests, it missed measured formation enthalpies by 0.06 eV per atom and volumes by 1.6% on average."}, "notes": ["A learned potential took the relaxation's first steps, and DFT finished it. No distortion of lower symmetry was looked for, except any that an order of spins or orbitals brings, so the crystal may be unstable against one.", "The values with spin–orbit coupling rest on a further run, with no atom moved. All the others leave it out.", "The hull is built from a list of measured and predicted phases of these elements, in the same method. Most of those were relaxed by a learned potential and then loosely by DFT, which in a few left the potential's cell as it was.", "In our tests the cohesive energies of 22 transition metals missed by 0.4 eV per atom on average, and a compound carries its elements' errors in proportion.", "The formation energy leaves out zero-point energy, which matters with so much hydrogen.", "The formation energy is relative to bcc Li, fcc Ac, hcp Ru and H₂ molecules.", "Our list of phases has no other structure of this formula, so none was compared.", "Actinium has no stable isotope, so this crystal is radioactive."], "caution": "Some of these results are doubtful; see the notes after them.", "values": {"formation_energy_eV_per_atom": -0.465, "energy_above_hull_meV_per_atom": 29, "cohesive_energy_eV_per_atom": 3.29, "band_gap_eV": 0.22, "gap_is_direct": false, "least_direct_gap_eV": 0.53, "density_g_per_cm3": 6.12, "volume_Å3_per_atom": 10.29, "magnetic_order": "none", "formation_energy_with_spin_orbit_eV_per_atom": -0.465, "band_gap_with_spin_orbit_eV": 0.12, "least_direct_gap_with_spin_orbit_eV": 0.48, "dimensions_of_bonding": 3, "is_polar": false, "nearest_neighbours_Å": {"Ru–H": 1.68, "Li–H": 1.9, "Ac–H": 2.68}, "neighbours": {"Li": "6 H at 1.90 Å [LiH₆ trigonal prism]", "Ac": "12 H at 2.68 Å, 6 Li at 3.61 Å and 6 Ru at 3.61 Å", "Ru": "6 H at 1.68 Å, 3 Li at 2.78 Å and 6 Ac at 3.61 Å [RuH₆ trigonal prism]", "H": "1 Ru at 1.68 Å, 1 Li at 1.90 Å and 2 Ac at 2.68 Å"}, "lowest_mixture_of_other_formulas": [{"formula": "AcRuH5", "space_group": "Immm", "share_of_atoms": 0.583, "formation_energy_eV_per_atom": -0.461, "structure_is_from": "Alexandria"}, {"formula": "Li4RuH6", "space_group": "R-3c", "share_of_atoms": 0.306, "formation_energy_eV_per_atom": -0.491, "structure_is_from": "the Materials Project"}, {"formula": "AcH3", "space_group": "Fm-3m", "share_of_atoms": 0.111, "formation_energy_eV_per_atom": -0.675, "structure_is_from": "the Materials Project"}], "energy_above_that_mixture_meV_per_atom": 29}, "structure": {"cell": {"a": 4.818, "c": 4.606}, "sites": [["Li", "1a", 0, 0, 0], ["Ac", "1d", "1/3", "2/3", 0.5], ["Ru", "1e", "2/3", "1/3", 0], ["H", "6n", 0.8162, 0.1838, 0.2448]], "relaxed_in": "r²SCAN", "before_relaxation": {"source": "a calculated one from the Alexandria database", "space_group": "P-6m2", "cell": {"a": 4.808, "c": 4.568}, "sites": [["Li", "1a", 0, 0, 0], ["Ac", "1d", "1/3", "2/3", 0.5], ["Ru", "1e", "2/3", "1/3", 0], ["H", "6n", 0.817, 0.183, 0.2503]]}}, "notes_on_the_results": {"notes": ["With a gap as narrow as this crystal's, r²SCAN can put the wrong valley lowest, as it does in Ge.", "Through its 6 H, Li shares edges with 6 Ac and 3 Ru. Through its 12 H, Ac shares edges with 6 Li, 6 Ac and 6 Ru. Through its 6 H, Ru shares edges with 3 Li and 6 Ac.", "No moments survive from a start with parallel spins.", "The band gap is indirect, from M to H. The least direct gap lies at H.", "In r²SCAN, a gap as narrow as this crystal's is often half the real one, or less."]}, "run_times": {"relaxation_and_ground_state": ["The learned potential PET-MAD, first guess at the structure, which DFT may not use (9 atoms): 16 s on 4 vCPUs (AMD EPYC).", "r²SCAN single point, 5 runs (9 atoms): from 8 s (150 k-points, light settings) to 16 s (8×8×8 k-mesh) on 4 vCPUs (Intel Xeon), summing to 62 s.", "r²SCAN relaxation (9 atoms, 252 k-points, 6 steps): 57 s on 4 vCPUs (Intel Xeon).", "r²SCAN single point with band energies, 2 runs (9 atoms, 7×7×7 k-mesh): 15 s (bands at 25 k-points) and 28 s (bands at 133 k-points) on 4 vCPUs (Intel Xeon).", "r²SCAN+SOC single point with band energies (9 atoms, 150 k-points, bands at 10 k-points): 28 s on 4 vCPUs (Intel Xeon).", "Together these used 14 vCPU-minutes."]}}